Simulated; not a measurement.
{"formula": "Ti6FeZn", "space_group": "I4/mmm", "property": "plasma frequency and Fermi velocity", "method": {"name": "r²SCAN", "program": "The DFT code and BoltzTraP2 26.3.1", "known_error": "In our tests on 28 metals, its plasma frequencies missed the measured ones by 13% in the median and were mostly too high, most of all in the magnets Fe and FeSn, at 1.7 and 2.6 times the measured."}, "notes": ["BoltzTraP2 interpolated the bands from 1066 irreducible k-points. The sums over the Fermi surface are at 300 K, without spin–orbit coupling. The plasma frequency is Drude's, unscreened. All electrons are taken to have one mean free path λ, which isn't calculated. Correlations that make electrons heavier are left out.", "These are the figures of the magnetic order that is given, and can change much with that order.", "The remaining notes are on the crystal's structure and ground state.", "r²SCAN puts the magnetic metals Cr, Fe and Co too low in energy beside many of their compounds, so one that has been made can seem unstable, most of all where that element is among its competing phases.", "r²SCAN can give a metal moments that are too large, or that the real one lacks, and can choose the wrong order."], "caution": "The crystal's structure or ground state is in some doubt; see the notes after the results.", "values": {"plasma_frequency_eV": 2.98, "rms_fermi_velocity_1e5_m_per_s": 2.24, "resistivity_times_mean_free_path_1e-16_ohm_m2": 13.8, "lowest_plasma_frequency_eV": 2.2, "highest_plasma_frequency_eV": 3.31, "resistivity_times_mean_free_path_along_best_axis_1e-16_ohm_m2": 11.7, "resistivity_times_mean_free_path_along_worst_axis_1e-16_ohm_m2": 21.6, "spin_polarisation_of_current_percent": 8}, "structure": {"cell": {"a": 4.233, "c": 14.137}, "sites": [["Ti", "4e", 0, 0, 0.249], ["Ti", "8g", 0, 0.5, 0.1135], ["Fe", "2a", 0, 0, 0], ["Zn", "2b", 0, 0, 0.5]], "relaxed_in": "r²SCAN", "starting_structure": "a calculated one from the Alexandria database"}, "ground_state": {"method": "r²SCAN", "program": "dft", "energy_above_hull_meV_per_atom": 71, "magnetic_order": "ferrimagnetic", "kind_of_order_is_decided_in_this_method": false}, "notes_on_the_results": {"notes": ["The plasma frequency is 3.31 eV in the ab plane and 2.20 along c, with a root mean square of 2.98.", "The resistivity times λ is 11.7 × 10⁻¹⁶ Ω m² in the ab plane and 21.6 along c, with a harmonic mean of 13.8.", "The mean plasma frequency is 2.20 eV for the majority spin and 2.02 eV for the minority spin, which add in squares. In these sums the two spins have 0.47 and 0.61 states per eV and atom, with root-mean-square velocities of 2.51 and 2.01 × 10⁵ m/s. With one relaxation time, the current's spin polarisation is 8%, in favour of the majority spin.", "The remaining notes are on the crystal's structure and ground state.", "The magnetic order is undecided, since the lowest states are too close to rank with confidence."]}, "run_times": {"this_property": ["r²SCAN single point with band energies, 8 runs (8 atoms, 784 k-points, spin-polarised): from 15 s (bands at 65 k-points) to 68 s (bands at 320 k-points) on 16 vCPUs, summing to 4.6 min.", "BoltzTraP2, band interpolation and Boltzmann transport, 4 runs (8 atoms): from 6 s (17 bands, 65 irreducible k-points) to 14 s (18 bands, 1,066 irreducible k-points) on 4 vCPUs (AMD EPYC), summing to 35 s.", "Together these used 76 vCPU-minutes."]}}